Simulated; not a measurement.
{"formula": "ZrO2", "space_group": "P2_1/c", "property": "point defect", "of": {"defect": "Se on O's site", "site": ["O", "4e", 0.4313, 0.1674, 0.6551]}, "method": {"name": "HSE06 supercell at one k-point, with the atoms relaxed from where r²SCAN left them after a search in PBEsol, and corrected for its size, with r²SCAN's changes of energy in a larger supercell of 144 atoms", "program": "VASP 6.6.1, with our DFT code for the band gap and the permittivities, and pydefect 0.10.1 for the correction", "known_error": "This sort of defect wasn't checked systematically, but donors' levels deeper than 0.1 eV were 0.3 eV from measured ones on average, and anion vacancies' 0.5 eV; those tests had no larger supercell and no relaxation in the hybrid. This method failed a later check on impurities of many sorts, though it would have passed without the cases in Ge. It missed 11 of 52 measured levels, and we allowed at most a fifth. With each missed one put at a band edge, it was off by 17% of the gap on average, and a guess of mid-gap by 24%. That leaves out 54 more, which it hadn't settled or hadn't been run for. Of the 33 in hosts other than Ge it missed 2, and was off by 9%, against that guess's 24%."}, "notes": ["No charge more positive than +4 was calculated, though it may reach one, so a level may be missing. An electron that might trap itself beside it wasn't sought. Only the nearest neighbours are listed, so longer bonds may be left out. An element's sites are numbered in the order in which the structure lists them.", "The remaining notes are on the crystal's structure and ground state.", "The gap in r²SCAN is typically 20 to 30% too narrow, by our tests."], "caution": "Some of these results are doubtful; see the notes after them.", "structure": {"cell": {"a": 5.154, "b": 5.225, "c": 5.332, "beta": 99.41}, "sites": [["Zr", "4e", 0.2239, 0.0422, 0.2903], ["O", "4e", 0.0503, 0.7427, 0.5222], ["O", "4e", 0.4313, 0.1674, 0.6551]], "relaxed_in": "r²SCAN", "starting_structure": "a measured one from the Crystallography Open Database"}, "values": {"host_band_gap_eV": 5.26, "stable_charges": [4, 2, 0], "further_charges_may_be_stable": true, "transition_levels": [{"charges": "+4/+2", "above_valence_band_eV": 1.74, "below_conduction_band_eV": 3.52}, {"charges": "+2/0", "above_valence_band_eV": 2.38, "below_conduction_band_eV": 2.87}]}, "ground_state": {"method": "r²SCAN", "program": "our DFT code", "energy_above_hull_meV_per_atom": 0, "magnetic_order": "none"}, "notes_on_the_results": {"notes": ["Charges from +4 to −2 were calculated, in a supercell of 72 atoms whose images lie 9.6 Å apart. There, at one mean-value k-point, away from Γ, VASP relaxed 95 defect structures with PBEsol, and then, with r²SCAN, the best at each charge that the defect held. A relaxation stops, often at its first step in the second functional, once it is predicted to gain under 4 meV more in the first or 8 meV in the second, and that gain is counted. One that runs out of steps may have up to 50 meV left. The size correction (after Kumagai and Oba) uses a static permittivity of 17 to 23 by axis. Each of two sites of O had its own search through the charges. The numbers here are for the site O2, on which the defect costs least in r²SCAN, to within 0.1 eV, in mid-gap.", "VASP then relaxed the perfect cell and seven of the defect's structures in HSE06, on the same lattice. The perfect cell's atoms moved by up to 0.01 Å, which gained 0.03 eV, and the defect's structures were given the same moves beforehand. The valence-band top is the perfect cell's highest level, moved by r²SCAN's step from its k-point to the true top. The gap of 5.26 eV is HSE06's by our DFT code on r²SCAN's structure, plus the 0.05 eV by which relaxing widened it at the cell's k-point.", "With r²SCAN, VASP also relaxed the states that are stable or nearly so in a larger supercell, of 144 atoms whose images lie 12.5 Å apart, and corrected them likewise. That changed their energies by +0.12 eV at +4, +0.03 eV at +3, +0.04 eV at +2, +0.03 eV at +1, −0.01 eV at 0, +0.12 eV at −1 and +0.09 eV at −2. HSE06 wasn't run in that cell, and its energies at those charges are given the same changes.", "As the Fermi level rises through the gap, the defect's charge goes from +4 to +2, then 0. (+4/+2) lies 1.74 eV above the valence-band top and 3.52 eV below the conduction-band bottom. It takes more than one electron at once (negative U), and there the charge +3 lies 0.35 eV higher. (+2/0) lies 2.38 eV above the valence-band top and 2.87 eV below the conduction-band bottom. It takes more than one electron at once (negative U), and there the charge +1 lies 0.38 eV higher. No negative state was found to be stable in the gap (though the crossing (0/−2) lies only 0.01 eV inside the conduction band).", "Counting from the valence-band top, the study from r²SCAN's energies, in HSE06's gap of 5.21 eV on r²SCAN's structure, has (+4/+2) at 1.64 eV; (+2/0) at 2.27 eV; (0/−2) at 5.16 eV.", "At a charge of 0, it has 4 Zr at 2.48 to 2.90 Å and 7 O at 2.69 to 2.92 Å, where O had 3 Zr at 2.06 to 2.15 Å and 5 O at 2.54 to 2.98 Å, and lies 0.9 Å off the site. At a charge of +2, it has 2 O at 1.94 to 2.20 Å, where O had 3 Zr at 2.06 to 2.15 Å (of which 3 Zr are now 2.52 to 2.96 Å away), and lies 1.5 Å off the site. At a charge of +4, it has 3 O at 1.78 to 2.00 Å, where O had 3 Zr at 2.06 to 2.15 Å (of which 3 Zr are now 2.59 to 3.33 Å away), and lies 1.9 Å off the site.", "At a charge of −2 it can rearrange, but the best such structure that was found misses being stable by 0.01 eV where it comes nearest: it has 4 Zr at 2.45 to 2.72 Å and 5 O at 2.60 to 2.94 Å, where O had 3 Zr at 2.06 to 2.15 Å and 3 O at 2.80 to 2.97 Å, and lies 1.2 Å off the site.", "The defect's own relaxation in HSE06 gained 0.02 eV at +4, 0.03 eV at +3, 0.02 eV at +2, 0.02 eV at +1, 0.02 eV at 0, 0.03 eV at −1 and 0.03 eV at −2.", "The following capture's numbers are only for information, and aren't settled, since one of its two states isn't counted as stable. At a charge of +1 the defect can capture a hole from the valence-band top, which frees 2.76 eV. The atoms then rearrange, by 22.0 amu^½ Å in mass-weighted distance, and give 1.97 eV to phonons, so the emission peaks at 0.79 eV. Of that relaxation, 0.28 eV is the correction for the cell's size, mostly for the ions' polarisation beyond it. The motion and its forces are only those within the cell. An atom moves by 1.5 Å or more, so that distance is too long if a like site lies nearer. By the forces that set off that motion, the phonons' mean energy is 34 meV, and so the Huang–Rhys factor is 57. That makes the band 0.61 eV wide at half its height in the cold, and 0.80 eV at 300 K. The two states' parabolas cross 0.08 eV up, which is the classical barrier to capture without light. Any error in HSE06's gap passes into these energies. This capture is at the level (+2/+1), 2.76 eV above the valence-band top and 2.50 eV below the conduction-band bottom. That isn't among the levels above, since the state at a charge of +1 misses being stable by 0.38 eV where it comes nearest. In that state, with one unpaired electron and 71% of the atoms' spin on one Se and one O, it has 8 O at 2.45 to 2.98 Å and 4 Zr at 2.52 to 2.97 Å, where O had 3 Zr at 2.06 to 2.15 Å and 3 O at 2.54 to 2.98 Å, and lies 1.1 Å off the site.", "The levels on the other site are only for information, and are from r²SCAN's energies in the first supercell, counted from HSE06's valence-band top. On O1 it costs 0.85 eV more in mid-gap, and has (+4/0) at 2.16 eV.", "HSE06 often makes so wide a gap too narrow, by a few tenths of an eV or, in the widest, by over 2 eV, so levels may lie further from one edge or both than is given, and one just inside the true gap may be missed.", "The functionals r²SCAN, HSE06 and DD-RSH-CAM agree that this defect can turn positive (a donor level), but not on whether it can also turn negative (an acceptor level): in r²SCAN and DD-RSH-CAM it is stable at a charge of +4, +2, 0 and −2; in HSE06 at +4, +2 and 0. A level counts here however deep it is, and needn't dope the crystal. Further charges may be stable in each. Of the levels that can be compared, (+4/+2) differs most: r²SCAN, HSE06 and DD-RSH-CAM put it 31%, 33% and 39% of the way up their gaps, and differ by 8% of the gap. These results aren't independent: each hybrid starts from r²SCAN's structures and spins and tries no other charge, and r²SCAN takes HSE06's band edges."]}, "run_times": {"this_property": ["Our DFT code, r²SCAN single point (12 atoms, 72 k-points): 8 s on 4 vCPUs (AMD EPYC).", "Our DFT code, HSE06 single point with band energies (12 atoms, 40 k-points, bands at 5 k-points): 29 s on 16 vCPUs (AMD EPYC).", "Our DFT code, r²SCAN single point with band energies (12 atoms, 126 k-points, bands at 4 k-points): 7 s on 4 vCPUs (AMD EPYC).", "Our DFT code, r²SCAN DFPT Γ-point phonons, permittivity and Born charges with their ground state (12 atoms, 72 k-points, further k-points of its own for the field's response): 28 s on 16 vCPUs (Intel Xeon).", "pydefect, finite-size charge corrections, 112 runs: 1 to 4 s each on 4 vCPUs (AMD EPYC), summing to 4.0 min.", "Its runs, timed or not, include those on the perfect crystal, and the semilocal search for the defect's structures."]}}